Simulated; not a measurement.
{"formula": "(C4N2S6F4)(AsF6)2", "space_group": "P-1", "property": "orbital make-up of the electronic states", "method": {"name": "r²SCAN+rVV10, with Löwdin's projections of the states", "program": "our DFT code", "known_error": "In our tests on 61 crystals, our DFT code and VASP agreed within 0.05 eV on a centre and 1 point on a share nine times in ten, but another choice of orbitals often changes a share by 10 to 60% of itself, and typically moves a centre by 0.1 eV, or by 0.3 for an early metal's d and 0.7 for a metal's p."}, "notes": ["Our DFT code projects the states on free atoms' orbitals, made orthogonal by Löwdin's method, and our own script averages over energy, so counts and shares are approximate.", "A shell's centre is the mean energy of the middle 80% of its filled states, over all its element's atoms, and its marks are the means around their 10% and 90% points. Its count includes its share of the bonds, so a formally empty shell has one too.", "Energies are from the valence-band top, and states are counted down to −12 eV, or −17 for As 4s. A shell may have gaps between its marks, so its centre is a mean and needn't be a level. Weight in a distant band can pull a mark far out, and the centre too.", "The shares of the highest filled and the lowest empty state are means over any states that are degenerate with them. Those within 0.3 eV can differ, since a flatter band nearby can outweigh that state.", "The rest of the states lies in shells that aren't named, such as most elements' outer s, or in no orbital, as between the atoms."], "caution": "Some of these results are doubtful; see the notes after them.", "values": {"filled_shells": {"C 2p": {"electrons_per_atom": 1.8, "centre_eV": -6.9, "lower_mark_eV": -10.3, "upper_mark_eV": -2.5}, "As 4s": {"electrons_per_atom": 0.6, "centre_eV": -11.11, "lower_mark_eV": -11.2, "upper_mark_eV": -11.0}, "As 4p": {"electrons_per_atom": 0.9, "centre_eV": -7.33, "lower_mark_eV": -7.5, "upper_mark_eV": -6.4}, "N 2p": {"electrons_per_atom": 3.2, "centre_eV": -4.54, "lower_mark_eV": -8.1, "upper_mark_eV": -2.1}, "S 3p": {"electrons_per_atom": 3.4, "centre_eV": -4.26, "lower_mark_eV": -8.0, "upper_mark_eV": -1.2}, "F 2p": {"electrons_per_atom": 5.4, "centre_eV": -4.82, "lower_mark_eV": -8.2, "upper_mark_eV": -3.1}}, "shares_within_0.3_eV_of_the_valence_band_top_percent": {"S 3p": 85, "N 2p": 10, "C 2p": 2, "F 2p": 1, "the rest": 2}, "shares_within_0.3_eV_of_the_conduction_band_bottom_percent": {"S 3p": 87, "C 2p": 8, "N 2p": 2, "F 2p": 1, "the rest": 2}, "shares_of_the_highest_filled_state_percent": {"S 3p": 83, "N 2p": 12, "C 2p": 2, "F 2p": 1, "the rest": 2}, "shares_of_the_lowest_empty_state_percent": {"S 3p": 88, "C 2p": 8, "N 2p": 2, "F 2p": 1, "the rest": 2}}, "structure": {"cell": {"a": 6.52, "b": 7.329, "c": 9.435, "alpha": 102.79, "beta": 97.33, "gamma": 106.64}, "sites": [["C", "2i", 0.0129, 0.311, 0.3229], ["C", "2i", 0.0536, 0.6147, 0.5317], ["As", "2i", 0.4517, 0.2077, 0.7716], ["N", "2i", 0.0733, 0.6625, 0.7974], ["S", "2i", -0.0001, 0.2682, 0.0492], ["S", "2i", 0.2132, 0.1981, 0.3336], ["S", "2i", 0.2527, 0.1634, 0.1197], ["F", "2i", -0.0141, 0.7002, 0.4313], ["F", "2i", 0.2097, 0.2222, 0.8298], ["F", "2i", 0.2713, 0.6556, 0.5523], ["F", "2i", 0.2963, 0.0518, 0.6026], ["F", "2i", 0.3094, 0.8142, 0.281], ["F", "2i", 0.4248, 1.0022, 0.8424], ["F", "2i", 0.3965, 0.6402, 0.0558], ["F", "2i", 0.4737, 0.4109, 0.7031]], "relaxed_in": "r²SCAN+rVV10", "starting_structure": "a measured one from the Crystallography Open Database"}, "ground_state": {"method": "r²SCAN+rVV10", "program": "our DFT code", "energy_above_hull_meV_per_atom": 122, "magnetic_order": "none"}, "notes_on_the_results": {"notes": ["What a shell has below the lowest energy that is counted, as in the 2s bands of N, O and F, is left out, so its count can be short. That limit may run through a band here, so the marks and centres of C 2p may depend on it.", "The remaining notes are on the crystal's structure and ground state.", "Its volume ends 6% smaller than in the measured structure from which it began. The calculation leaves out thermal and zero-point expansion.", "In our tests on crystals of molecules, so narrow a gap in r²SCAN+rVV10 was typically 25 to 40% narrower than HSE06's, which may itself be too narrow."]}, "run_times": {"this_property": ["Our DFT code, r²SCAN+rVV10 single point with density of states (30 atoms, 100 k-points, 432-point k-mesh for the density of states): 2.7 min on 16 vCPUs (Intel Xeon)."]}}